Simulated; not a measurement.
{"material": "amorphous Hf₆₀La₄₀ oxynitride with 17% N", "nominal_atomic_percent": {"Hf": 22.56, "La": 15.04, "N": 10.61, "O": 51.79}, "how_its_cells_were_made": "The learned potential PET-MAD-S 1.6 cooled 6 melts of about 100 atoms (starting temperature 4400 to 4500 K) at 96 to 99 K/ps, with its pressure corrected to DFT's, to 45% of their starting temperature, and then to 300 K in a few ps. VASP, in r²SCAN+rVV10 without spin, then relaxed each glass's atoms and volume at 0 K. Springs kept the hot anions from pairing. So fast a quench leaves more disorder than a real glass has, and the composition may really crystallise or unmix.", "cell": "Number 3 of 6. One cell's values scatter about the glass's.", "atoms_in_the_cell": {"Hf": 22, "La": 16, "N": 10, "O": 53}, "structure": {"method": "A learned potential's quench, last relaxed in r²SCAN+rVV10 by our DFT code.", "cubic_cell_side_angstrom": 11.339, "positions_angstrom": {"Hf": [[5.86, 0.09, 0.77], [1.58, 5.59, 2.91], [3.03, 10.61, 9.8], [2.73, 0.24, 1.56], [1.25, 8.15, 5.09], [0.79, 9.39, 8.05], [3.79, 10.13, 6.71], [7.85, 2.01, 7.58], [8.14, 2.38, 10.74], [6.5, 8.42, 5.49], [9.84, 5.31, 1.34], [4.11, 3.51, 3.09], [6.45, 10.69, 8.57], [10.4, 4.61, 8.58], [7.26, 2.94, 2.27], [6.57, 8.41, 10.76], [6.44, 5.66, 1.15], [4.65, 2.85, 11.13], [3.46, 5.91, 0.1], [9.82, 6.83, 4.96], [9.33, 8.17, 8.13], [0.52, 6.7, 10.37]], "La": [[6.47, 4.92, 5.15], [1.74, 4.81, 6.47], [9.9, 10.69, 10.14], [4.37, 2.4, 7.19], [0.72, 8.87, 1.64], [0.19, 1.48, 7.74], [1.86, 0.98, 4.62], [6.86, 5.09, 8.95], [9.84, 3.22, 4.71], [4.37, 8.61, 2.72], [4.03, 7.01, 7.96], [10.02, 0.89, 1.99], [0.77, 3.01, 0.08], [5.92, 0.56, 4.42], [8.5, 8.55, 2.32], [9.64, 10.5, 5.48]], "N": [[7.88, 9.17, 9.29], [11.02, 8.36, 9.5], [5.29, 2.32, 1.61], [0.23, 4.5, 1.96], [10.21, 10.29, 7.68], [6.12, 4.6, 2.82], [7.62, 1.12, 1.01], [7.86, 4.22, 0.47], [2.89, 9.16, 8.37], [1.14, 11.12, 9.24]], "O": [[6.04, 6.73, 6.5], [3.89, 4.65, 7.56], [8.79, 5.21, 5.46], [4.33, 0.11, 8.32], [7.56, 2.26, 4.17], [10.64, 5.04, 10.69], [7.96, 0.73, 9.21], [1.68, 9.99, 6.01], [8.54, 8.14, 6.1], [5.77, 7.06, 9.57], [10.9, 3.86, 6.77], [0.3, 3.08, 9.2], [9.99, 1.71, 11.02], [10.56, 7.17, 0.87], [2.41, 4.25, 4.2], [10.87, 0.97, 4.26], [6.67, 3.54, 7.11], [6.41, 7.57, 3.69], [2.1, 10.42, 3.05], [3.93, 0.49, 5.67], [2.92, 3.87, 11.01], [2.03, 2.31, 6.61], [6.63, 9.58, 1.21], [11.1, 7.91, 6.54], [9.32, 3.19, 2.41], [0.36, 6.11, 4.64], [2.59, 6.62, 9.85], [7.5, 10.1, 4.5], [5.53, 10.26, 10.34], [4.73, 11.0, 2.36], [4.85, 2.96, 4.85], [0.89, 0.82, 1.11], [4.95, 7.22, 0.82], [2.87, 1.9, 2.75], [3.43, 5.16, 2.06], [2.69, 9.84, 0.37], [9.96, 10.04, 1.18], [1.74, 6.74, 0.85], [0.55, 5.87, 8.46], [5.69, 9.35, 7.27], [6.56, 0.64, 6.91], [7.71, 7.15, 0.54], [10.63, 8.66, 3.94], [9.35, 1.58, 6.46], [8.69, 3.37, 8.93], [2.1, 7.66, 3.3], [9.17, 6.35, 3.06], [5.28, 4.85, 11.06], [2.56, 7.14, 6.1], [4.64, 9.28, 4.98], [3.87, 0.88, 11.14], [6.11, 2.55, 9.78], [8.94, 6.18, 8.47]]}}, "density": {"method": "The volume that VASP's r²SCAN+rVV10 gave after the learned potential's quench.", "known_error": "It was 4% from the measured density (root mean square) in 45 oxide glasses and dense films.", "g_per_cm3": 8.13}, "thermal_conductivity": {"method": "Calculated by the harmonic theory of Allen and Feldman, in r²SCAN+rVV10 without spin, by our plane-wave PAW DFT code. That relaxed the cell's atoms again at its volume, to 0.003 eV/Å, and found its force constants by perturbation theory, at 500 eV and Γ. They were interpolated to 4×4×4 wavevectors, with the long-ranged forces of the Born charges. A mode's diffusivity sums its couplings to the others by the heat flux, and we gave that sum's delta function a Gaussian's standard deviation of 0.94 meV, which is four spacings of the lower half of the modes. The modes have Bose–Einstein statistics, and the structure is frozen at every temperature. Anharmonicity, the long free paths of sound waves, any electrons' heat and a film's interfaces are left out.", "known_error": "It usually reads low, and it failed its check on films. For about 55 bulk oxide glasses at room temperature, it gave a median 0.8 of the measured value, and 0.65 to 1.1 for eight in ten. About a quarter of those were measured as diffusivities, which we multiplied by our own heat capacities. For 19 oxide and nitride films the median was 0.8 too, but that range was 0.5 to 1.6, and it predicted the changes between one laboratory's films no better than assuming none. In–Zn and In–Ga–Zn oxides read 0.45 to 0.75, and no oxide of Hf or Zr could be checked. Other temperatures are nearly unchecked, and the cold values can be much lower still, as Si₃N₄'s was at 100 K.", "at_300_k_w_per_m_k": 0.778, "along_x_y_and_z_at_300_k_w_per_m_k": [0.749, 0.776, 0.81], "by_temperature_w_per_m_k": {"100 K": 0.427, "150 K": 0.565, "200 K": 0.664, "250 K": 0.731, "300 K": 0.778, "400 K": 0.834, "500 K": 0.864, "600 K": 0.882}}, "dielectric_response": {"method": "Perturbation theory in r²SCAN+rVV10 by our DFT code, on a shifted 2×2×2 mesh, with the ions' part from the harmonic modes at Γ. One soft mode can dominate that part in a cell.", "known_error": "These weren't themselves checked against measurements. In 356 oxide cells both constants were a median 2% above those of a method in VASP, whose static constant erred by about 25% against measured oxides. That one was 1.6 to 1.8 times too high for five of nine films with much La or Zr, and only 0.4 to 0.6 of the four highest measured constants, those of Nb₂O₅, SrTa₂O₆, LaLuO₃ and a bismuth borate.", "electronic_dielectric_constant": 4.76, "static_dielectric_constant": 24.4, "mean_born_charges_e": {"Hf": 4.67, "La": 4.28, "N": -3.11, "O": -2.64}}, "run_times": ["r²SCAN+rVV10 relaxation, perturbation theory with a field and Allen–Feldman sums in our DFT code (101 atoms): 988 s on 16 vCPUs (AMD EPYC)."]}